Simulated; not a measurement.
{"molecule": "WO2(OH)2", "what": "The cross section and rate for the ionisation of dihydroxodioxotungsten by electrons, with its polarisability, in the gas", "formula": "H2O4W", "ligands": {"OH": "hydroxo"}, "about": "Each species is calculated as one molecule in vacuum, in its lowest form found. Molecules are chosen to fill series, and some have never been made.", "series": ["The ions of MO2(OH)2, in the gas", "The ions of WO2X2, in the gas", "The ions of WOₙ(OH)2, in the gas", "The ions of WO2(OH)ₙ, in the gas"], "method": {"structure": "The lowest form found of the neutral, a singlet, from starts that the learned potential OrbMol-v2 proposed. It was relaxed in ωB97X-D3(BJ), in PySCF.", "cross_section": "The binary-encounter-Bethe (BEB) model of Kim and Rudd (Phys. Rev. A 50, 3954), a formula with no fitted constant, on the binding and kinetic energies of Hartree–Fock orbitals from PySCF 2.15.1. Those are in def2-TZVP. The level with the largest share (100%) of the orbital that ωB97X-D3(BJ)'s ion lacks is moved to ωB97M-V's vertical ionisation energy, as is any that lies above that, and the others keep Hartree–Fock's energies, which are often too deep. The rates depend strongly on those levels, so they're rougher than the peak. It's the total over all the ions that a collision gives, but leaves out excitation followed by autoionisation. Orbitals of like energies are listed together. Atoms beyond Ne have that basis uncontracted, and SBKJC core potentials, after Huo and Kim (Chem. Phys. Lett. 319, 576). Ionisation from those cores is left out.", "on_G₀W₀'s_levels": "The same sum, on ωB97X-D3(BJ)'s orbitals in that basis, with their binding energies from PySCF's G₀W₀ (density-fitted, by analytic continuation), and with no level moved. Each estimates a band of the photoelectron spectrum, without spin–orbit coupling, though beyond about 20 eV a real band often breaks up into satellites. Levels that DFT puts deeper than 40 eV only keep DFT's energies, and are marked so. A level's make-up is Löwdin's, in the free atoms' orbitals.", "dipole_and_polarisability": "ωB97M-V without its VV10 term, in PySCF, with all electrons in x2c-TZVPPall and diffuse functions. The polarisability is the electronic part alone, from the dipole in small static fields."}, "checks_against_measurements": ["On 1 measured peak cross section of a transition metal's compound, BEB on Hartree–Fock's levels is off by 0.30 Å² (2.0%), but that is too few to judge. BEB on G₀W₀'s levels is off by 9.7%.", "The rates, and the cross sections away from the peak, aren't checked.", "On 23 measured first photoelectron bands of transition metals' compounds (mostly closed shells), G₀W₀ is off by a mean of 0.25 eV (2.6%) and at most 0.7 eV, which passes the limit of 5% that was set beforehand. Their deeper levels aren't checked.", "On 16 measured polarisabilities (of hydrides, halides, three metallocenes and OsO4), ωB97M-V is off by a mean of 0.31 Å³ (3.6%), which passes the limit of 6% that was set beforehand, as do its trends. It had no case like this one, so this counts as unchecked."], "doubts": ["Some of these results are doubtful; see the notes after them."], "vertical_ionisation_energy_eV": {"ωB97M-V": 11.27, "PBE0-D3(BJ)": 11.07, "r²SCAN-D4": 10.94, "B2GP-PLYP-D3(BJ)": 11.58, "CCSD(T)": 11.35}, "Hartree–Fock_orbitals_[binding_eV,kinetic_eV,electrons]": [[13.0, 62.2, 2, "moved to the ionisation energy"], [13.6, 57.3, 2], [14.2, 60.5, 4], [15.0, 59.7, 2], [15.4, 63.7, 2], [16.2, 56.0, 2], [16.9, 53.3, 4], [17.0, 57.5, 2], [20.4, 52.8, 4], [34.1, 81.4, 4], [37.1, 74.4, 4], [58.1, 49.7, 6], [98.2, 36.8, 2], [560.5, 794.5, 8]], "BEB_cross_section_Å²": {"12 eV": 0.0461, "15 eV": 0.375, "20 eV": 1.96, "30 eV": 4.97, "50 eV": 7.96, "70 eV": 9.09, "100 eV": 9.47, "200 eV": 8.32, "500 eV": 5.29, "1000 eV": 3.31}, "its_peak": {"eV": 100, "Å²": 9.47}, "BEB_rate_coefficient_for_Maxwellian_electrons_m³_per_s": {"kT = 2 eV": {"value": 6.4e-17, "with_the_methods'_highest_and_lowest_ionisation_energies": [5.8e-17, 7.2e-17]}, "kT = 3 eV": {"value": 7.7e-16, "with_the_methods'_highest_and_lowest_ionisation_energies": [7.3e-16, 8.2e-16]}, "kT = 5 eV": {"value": 7e-15, "with_the_methods'_highest_and_lowest_ionisation_energies": [6.8e-15, 7.2e-15]}, "kT = 10 eV": {"value": 4.8e-14, "with_the_methods'_highest_and_lowest_ionisation_energies": [4.7e-14, 4.8e-14]}}, "on_G₀W₀'s_levels": {"G₀W₀_levels_[binding_eV,kinetic_eV,electrons,make-up]": [[11.4, 65.0, 2, "98% O 2p"], [12.2, 62.9, 4, "94% O 2p"], [12.7, 63.0, 2, "88% O 2p"], [13.1, 61.2, 2, "97% O 2p"], [13.4, 63.2, 2, "80% O 2p"], [14.2, 55.8, 2, "74% O 2p"], [14.8, 52.7, 4, "66% O 2p, 30% W 5d"], [14.8, 57.5, 2, "69% O 2p, 23% W 5d"], [18.5, 54.2, 4, "69% O 2p"], [28.5, 82.8, 4, "82% O 2s"], [31.9, 75.0, 4, "74% O 2s"], [51.8, 49.6, 6, "95% W 5p", "DFT's"], [87.3, 37.2, 2, "96% W 5s", "DFT's"], [523.8, 793.9, 8, "100% O 1s", "DFT's"]], "BEB_cross_section_Å²": {"12 eV": 0.0352, "15 eV": 0.852, "20 eV": 3.14, "30 eV": 6.58, "50 eV": 9.89, "70 eV": 11.1, "100 eV": 11.3, "200 eV": 9.75, "500 eV": 6.12, "1000 eV": 3.81}, "its_peak": {"eV": 94, "Å²": 11.3}, "BEB_rate_coefficient_for_Maxwellian_electrons_m³_per_s": {"kT = 2 eV": 1.2e-16, "kT = 3 eV": 1.3e-15, "kT = 5 eV": 1.1e-14, "kT = 10 eV": 6.5e-14}, "agreement": "Its first level, at 11.40 eV, is 1% above ωB97M-V's vertical ionisation energy. Its peak is 20% above that on Hartree–Fock's levels, and its rate at kT = 3 eV is 69% above theirs."}, "in_ωB97M-V": {"dipole_moment_D": 2.96, "mean_polarisability_Å³": 7.66}, "atoms_in_ωB97X-D3(BJ)_Å": "W 0.000 0.000 0.000; O 1.700 -0.035 0.031; O -0.526 1.609 0.160; O -0.689 -1.008 1.435; H -0.174 -1.582 2.007; O -0.593 -0.707 -1.643; H -1.222 -0.285 -2.232", "notes_on_the_results": {"doubts": ["In the reference determinant of B2GP-PLYP-D3(BJ), WO2(OH)2⁺ at the neutral's structure is a mixture of spins (⟨S²⟩ is 0.91, against 0.75 for a pure doublet), which makes B2GP-PLYP-D3(BJ) less sure."]}, "run_times": ["ωB97X-D3(BJ) relaxations of a neutral species, with its vibrations, and its single points in four functionals and with spin–orbit coupling, and its ions at that structure, its Hartree–Fock orbitals and its dipole in small fields, in PySCF (7 atoms): 394 s on 8 vCPUs (AMD EPYC).", "ωB97X-D3(BJ) single points of a neutral and its cation, with the neutral's Hartree–Fock orbitals and G0W0 levels, in PySCF (7 atoms): 32 s on 4 vCPUs (Intel Xeon)."]}